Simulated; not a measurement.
{"material": "HfSi on InP(001)", "family": "semiconductors under one contact", "design": {"semiconductor": "InP", "face": "(001)", "contact": "HfSi"}, "name": "HfSi on InP(001)", "semiconductor": "InP", "semiconductor_face": "(001)", "contact": "HfSi", "contact_structure": "FeB type", "contact_space_group": "Pnma", "spin": "none, so any magnetic order is left out", "terminating_element": null, "segregated_element": null, "method": "Periodic cells of alternating semiconductor and contact, each with two interfaces and its own orientation of the contact, which takes the strain. The learned potential PET-MAD chose each cell's endings and arrangement. Our DFT code then relaxed all but the semiconductor's middle in r²SCAN (PAW, 480 eV). A barrier joins r²SCAN's Fermi level to the bulk's HSE06 band edges through the electrostatic potential in that middle, with spin–orbit coupling in the valence edge. It and the interface energy are means of the cell's two interfaces. The interface energy is against the bulk semiconductor and the strained contact, whose strain energy is the learned potential's, at the chemical potentials given, which are in the middle of any range that is left free, and against the pure element for any added atoms. That with no reservoir has each cell at the potentials that favour it least, of those that the two crystals allow. A relaxation has settled once its forces are under 0.12 eV/Å and the next step promises under 0.03 eV, or once they are under 0.35 eV/Å and two steps have gained under 0.03 eV.", "check_against_measurements": {"summary": "The calculated electron barriers were compared with 84 published values, for cleanly laid metals and a few silicides on 16 semiconductors, and their difference between two semiconductors under one contact was 0.42 eV off (root mean square), or 0.38 eV without two partly finished cases. Diamond, SiC, GaN and ZnO were then set aside, as their barriers had been 0.6 to 1.2 eV off in separate checks of changing the contact, and on the other eleven it was 0.30 eV off, against 0.58 eV for predicting none, with barriers that were 0.16 eV too low on average, and nearly 0.4 eV on ZnS, ZnTe and CdTe. The difference between two contacts on one III–V crystal was worse than predicting none, and so was that between two nitrides or other such compounds on Si or Ge. On Ge, counting a later comparison, six of the seven contacts that were calculated under 0.35 eV measure 0.49 to 0.60. The ordered alloys, InAs, GaSb, AlSb, AlP, BP, BAs, BeTe, CdSe, the polar faces of CdS, compound contacts on any of these but Si and Ge, hole barriers, interface energies and the effect of changing the face are unchecked.", "properties": {"electron barrier": {"bar": "missed, with an error in a change of 0.42 eV, against a bar of 0.40 and 1.50 for predicting no change, once two partly finished cases are counted", "least_change_taken_as_resolved": "0.45 eV"}}, "failed": {"a barrier's change between two contacts on one III–V crystal": "an error in a change of 0.22 eV, against a bar of 0.40 and 0.17 for predicting no change", "a barrier's change between two nitrides or other such compounds on Si or Ge": "an error in a change of 0.36 eV, against a bar of 0.40 and 0.26 for predicting no change"}}, "notes": ["with one cell, the barrier is that of the arrangement found, and another search could give a different one", "every interface is clean and at 0 K; the search lets the outer 3 to 4 Å of each crystal mix, which for a reactive metal can take up most or all of the contact, as that may be only 11 Å thick", "the search is short and can miss the lowest arrangement, and the barriers have no image lowering or band bending", "the k-mesh is shifted to leave out the zone's centre, so states at a band's very edge aren't sampled; a negative barrier means that the Fermi level lies in the band, and its size is rough", "VASP supplied the band edges' small steps from the k-mesh to the true extrema, and the spin–orbit shift"], "caution": "Some of these results are doubtful; see the notes after them.", "electron_barrier_eV": 0.14, "hole_barrier_eV": 1.2, "hse06_band_gap_eV": 1.34, "interface_energy_J_per_m2": 0.45, "interface_energy_with_no_reservoir_J_per_m2": 1.29, "values_are": "means over the cells", "cells_without_a_result": 0, "barrier_standard_error_eV": 0.14, "barrier_standard_error_is": "from the 0.14 eV by which such a contact's cells usually scatter", "chemical_potentials_against_the_elements_eV": {"In": -0.38, "P": -0.38, "Hf": -0.86, "Si": -0.86}, "cells": [{"contact_face": "(011)", "contact_strains_percent": [2.4, -3.9], "area_angstrom2": 87.1, "formula": "Hf40In40P46Si32", "electron_barrier_eV": 0.14, "hole_barrier_eV": 1.2, "interface_energy_J_per_m2": 0.45, "k_mesh": [4, 4, 1], "largest_force_eV_per_angstrom": 0.077, "relaxation_settled": true, "thickest_mixed_layer_angstrom": 0.0, "contact_atoms": 72, "contact_atoms_over_3.6_angstrom_from_the_semiconductors": 52, "structure_from_the_learned_potential": {"lattice_angstrom": [[4.174, 8.349, 0.0], [-8.349, 4.174, 0.0], [-1.843, 4.596, 39.429]], "species": ["Hf", "Hf", "Hf", "Hf", "Si", "Si", "Si", "Si", "Si", "Si", "Si", "Si", "Hf", "Hf", "Hf", "Hf", "Hf", "Hf", "Hf", "Hf", "P", "P", "P", "P", "P", "In", "In", "In", "In", "In", "P", "P", "P", "P", "P", "In", "In", "In", "In", "In", "P", "P", "P", "P", "P", "In", "In", "In", "In", "In", "P", "P", "P", "P", "P", "In", "In", "In", "In", "In", "P", "P", "P", "P", "P", "In", "In", "In", "In", "In", "P", "P", "P", "P", "P", "In", "In", "In", "In", "In", "P", "P", "P", "P", "P", "In", "In", "In", "In", "In", "P", "P", "P", "P", "P", "In", "In", "In", "In", "In", "P", "P", "P", "P", "P", "P", "Hf", "Hf", "Hf", "Hf", "Hf", "Hf", "Hf", "Hf", "Si", "Si", "Si", "Si", "Si", "Si", "Si", "Si", "Hf", "Hf", "Hf", "Hf", "Hf", "Hf", "Hf", "Hf", "Si", "Si", "Si", "Si", "Si", "Si", "Si", "Si", "Hf", "Hf", "Hf", "Hf", "Hf", "Hf", "Hf", "Hf", "Si", "Si", "Si", "Si", "Si", "Si", "Si", "Si", "Hf", "Hf", "Hf", "Hf"], "cartesian_positions_angstrom": [[-6.629, 4.256, -16.189], [2.394, 8.346, -16.183], [-3.846, 6.238, -16.175], [-0.393, 6.333, -16.158], [-0.139, 2.034, -15.412], [-2.254, 8.307, -15.408], [-4.136, 3.544, -15.395], [2.117, 5.622, -15.384], [-4.216, 11.061, -14.829], [-6.155, 6.49, -14.622], [-2.17, 4.754, -14.596], [0.098, 8.543, -14.605], [-1.765, 10.429, -13.84], [-4.458, 8.494, -13.827], [0.314, 4.181, -13.803], [-2.442, 2.153, -13.749], [-1.657, 6.918, -13.252], [1.86, 7.102, -13.237], [-7.856, 4.778, -13.233], [-4.566, 4.964, -13.165], [-4.096, 10.665, -12.167], [-0.466, 2.533, -11.929], [-4.304, 2.751, -11.841], [-3.796, 7.004, -11.791], [0.153, 5.9, -11.754], [-6.273, 6.026, -10.764], [-2.187, 10.471, -10.307], [-2.316, 2.152, -10.271], [2.33, 6.156, -10.219], [-1.926, 6.291, -10.139], [-6.223, 8.111, -9.031], [2.076, 8.354, -8.888], [-6.315, 4.23, -8.868], [-2.013, 8.421, -8.792], [-2.134, 4.194, -8.771], [0.049, 8.357, -7.311], [-4.262, 4.206, -7.354], [-4.199, 8.31, -7.433], [-0.012, 0.019, -7.37], [0.078, 4.14, -7.45], [-4.168, 2.112, -5.894], [-4.178, 6.279, -5.894], [-4.191, 10.413, -5.947], [0.001, 2.098, -5.91], [0.015, 6.221, -5.933], [2.087, 6.262, -4.428], [-2.087, 2.087, -4.428], [-2.087, 6.262, -4.428], [-2.087, 10.436, -4.428], [-6.262, 6.262, -4.428], [2.087, 8.349, -2.952], [-2.087, 4.174, -2.952], [-2.087, 8.349, -2.952], [-6.262, 4.174, -2.952], [2.087, 4.174, -2.952], [-4.174, 8.349, -1.476], [0.0, 0.0, -1.476], [0.0, 4.174, -1.476], [0.0, 8.349, -1.476], [-4.174, 4.174, -1.476], [-4.174, 10.436, 0.0], [0.0, 2.087, 0.0], [0.0, 6.262, 0.0], [-4.174, 2.087, 0.0], [-4.174, 6.262, 0.0], [-2.087, 6.262, 1.476], [-2.087, 10.436, 1.476], [-6.262, 6.262, 1.476], [2.087, 6.262, 1.476], [-2.087, 2.087, 1.476], [-2.087, 8.349, 2.952], [-6.262, 4.174, 2.952], [2.087, 4.174, 2.952], [2.087, 8.349, 2.952], [-2.087, 4.174, 2.952], [0.0, 4.174, 4.428], [0.0, 8.349, 4.428], [-4.174, 4.174, 4.428], [-4.174, 8.349, 4.428], [0.0, 0.0, 4.428], [0.007, 6.265, 5.917], [-4.156, 2.089, 5.949], [-4.213, 6.255, 5.902], [-4.16, 10.438, 5.897], [-0.008, 2.084, 5.921], [-6.285, 6.192, 7.398], [2.114, 6.326, 7.363], [-2.06, 2.117, 7.435], [-2.118, 6.269, 7.324], [-2.098, 10.416, 7.387], [-6.213, 8.357, 8.757], [-2.033, 8.31, 8.852], [-2.122, 4.251, 8.888], [-6.338, 4.114, 8.919], [2.149, 8.372, 8.936], [0.071, 4.433, 10.185], [-4.168, 8.288, 10.232], [-4.22, 3.978, 10.362], [0.05, 8.369, 10.392], [-4.176, 12.488, 10.557], [-4.903, 6.092, 11.726], [-0.27, 2.482, 11.746], [0.8, 6.197, 11.93], [-4.055, 10.246, 11.98], [-4.335, 2.277, 12.43], [-2.125, 6.128, 12.668], [-0.464, 8.074, 13.328], [-3.866, 7.948, 13.322], [-6.756, 5.988, 13.335], [-1.925, 1.606, 13.368], [2.418, 6.555, 13.846], [-0.41, 4.597, 13.849], [-3.876, 4.515, 13.883], [-2.428, 10.801, 13.933], [-6.256, 8.158, 14.712], [-0.135, 0.184, 14.733], [-2.226, 6.498, 14.883], [0.01, 10.21, 14.921], [-2.15, 3.145, 15.474], [-6.124, 4.608, 15.499], [0.156, 6.681, 15.519], [-4.246, 9.376, 15.532], [0.353, 2.408, 16.266], [-4.554, 6.682, 16.285], [1.74, 8.751, 16.292], [-1.727, 8.682, 16.302], [-1.675, 5.206, 17.104], [-3.76, 11.485, 17.093], [-4.487, 3.233, 17.127], [1.773, 5.274, 17.089], [-4.057, 8.799, 17.876], [-1.974, 2.527, 17.867], [-0.069, 7.262, 17.876], [-6.344, 5.191, 17.867], [0.03, 3.784, 18.577], [-2.052, 10.073, 18.596], [-3.967, 5.391, 18.59], [2.293, 7.435, 18.58], [0.46, 9.41, 19.398], [-5.808, 7.332, 19.387], [-2.342, 7.404, 19.401], [-0.269, 1.121, 19.386], [0.474, 5.929, 20.143], [-5.782, 3.869, 20.15], [-2.332, 3.928, 20.137], [-4.412, 10.18, 20.154], [-1.899, 9.546, 20.965], [0.187, 3.269, 20.948], [2.094, 7.947, 20.946], [-4.164, 5.905, 20.955], [2.199, 4.536, 21.67], [-4.077, 2.463, 21.666], [-1.802, 6.071, 21.669], [-3.881, 12.325, 21.666], [-1.563, 1.761, 22.395], [-3.637, 8.055, 22.478], [-0.189, 8.119, 22.446], [-6.455, 6.027, 22.457]]}, "structure_relaxed_in_r2scan": {"lattice_angstrom": [[4.174, 8.349, 0.0], [-8.349, 4.174, 0.0], [-1.809, 4.596, 39.469]], "species": ["Hf", "Hf", "Hf", "Hf", "Si", "Si", "Si", "Si", "Si", "Si", "Si", "Si", "Hf", "Hf", "Hf", "Hf", "Hf", "Hf", "Hf", "Hf", "P", "P", "P", "P", "P", "In", "In", "In", "In", "In", "P", "P", "P", "P", "P", "In", "In", "In", "In", "In", "P", "P", "P", "P", "P", "In", "In", "In", "In", "In", "P", "P", "P", "P", "P", "In", "In", "In", "In", "In", "P", "P", "P", "P", "P", "In", "In", "In", "In", "In", "P", "P", "P", "P", "P", "In", "In", "In", "In", "In", "P", "P", "P", "P", "P", "In", "In", "In", "In", "In", "P", "P", "P", "P", "P", "In", "In", "In", "In", "In", "P", "P", "P", "P", "P", "P", "Hf", "Hf", "Hf", "Hf", "Hf", "Hf", "Hf", "Hf", "Si", "Si", "Si", "Si", "Si", "Si", "Si", "Si", "Hf", "Hf", "Hf", "Hf", "Hf", "Hf", "Hf", "Hf", "Si", "Si", "Si", "Si", "Si", "Si", "Si", "Si", "Hf", "Hf", "Hf", "Hf", "Hf", "Hf", "Hf", "Hf", "Si", "Si", "Si", "Si", "Si", "Si", "Si", "Si", "Hf", "Hf", "Hf", "Hf"], "cartesian_positions_angstrom": [[-6.636, 4.269, -16.198], [2.399, 8.358, -16.206], [-3.859, 6.257, -16.202], [-0.395, 6.334, -16.196], [-0.15, 2.039, -15.414], [-2.26, 8.294, -15.417], [-4.171, 3.566, -15.413], [2.092, 5.627, -15.402], [-4.22, 11.069, -14.825], [-6.162, 6.526, -14.642], [-2.186, 4.774, -14.655], [0.106, 8.525, -14.628], [-1.766, 10.436, -13.895], [-4.453, 8.492, -13.842], [0.282, 4.198, -13.813], [-2.491, 2.183, -13.815], [-1.618, 6.893, -13.271], [1.857, 7.08, -13.25], [-7.859, 4.817, -13.251], [-4.561, 4.986, -13.183], [-4.056, 10.694, -12.224], [-0.529, 2.527, -11.962], [-4.33, 2.737, -11.862], [-3.754, 7.023, -11.801], [0.161, 5.898, -11.722], [-6.25, 5.962, -10.78], [-2.191, 10.474, -10.293], [-2.333, 2.167, -10.266], [2.341, 6.16, -10.228], [-1.934, 6.281, -10.141], [-6.206, 8.105, -9.032], [2.076, 8.353, -8.891], [-6.302, 4.212, -8.816], [-2.01, 8.408, -8.782], [-2.133, 4.198, -8.744], [0.052, 8.346, -7.312], [-4.249, 4.199, -7.324], [-4.196, 8.309, -7.43], [-0.015, 0.022, -7.363], [0.092, 4.14, -7.454], [-4.164, 2.098, -5.876], [-4.178, 6.284, -5.877], [-4.194, 10.414, -5.932], [-0.0, 2.104, -5.898], [0.016, 6.216, -5.919], [2.087, 6.262, -4.428], [-2.087, 2.087, -4.428], [-2.087, 6.262, -4.428], [-2.087, 10.436, -4.428], [-6.262, 6.262, -4.428], [2.087, 8.349, -2.952], [-2.087, 4.174, -2.952], [-2.087, 8.349, -2.952], [-6.262, 4.174, -2.952], [2.087, 4.174, -2.952], [-4.174, 8.349, -1.476], [0.0, 0.0, -1.476], [0.0, 4.174, -1.476], [0.0, 8.349, -1.476], [-4.174, 4.174, -1.476], [-4.174, 10.436, 0.0], [0.0, 2.087, 0.0], [0.0, 6.262, 0.0], [-4.174, 2.087, 0.0], [-4.174, 6.262, 0.0], [-2.087, 6.262, 1.476], [-2.087, 10.436, 1.476], [-6.262, 6.262, 1.476], [2.087, 6.262, 1.476], [-2.087, 2.087, 1.476], [-2.087, 8.349, 2.952], [-6.262, 4.174, 2.952], [2.087, 4.174, 2.952], [2.087, 8.349, 2.952], [-2.087, 4.174, 2.952], [0.0, 4.174, 4.428], [0.0, 8.349, 4.428], [-4.174, 4.174, 4.428], [-4.174, 8.349, 4.428], [0.0, 0.0, 4.428], [0.002, 6.262, 5.904], [-4.159, 2.088, 5.935], [-4.216, 6.254, 5.885], [-4.167, 10.438, 5.884], [-0.014, 2.085, 5.909], [-6.285, 6.196, 7.392], [2.108, 6.312, 7.365], [-2.063, 2.107, 7.437], [-2.126, 6.263, 7.323], [-2.104, 10.405, 7.385], [-6.213, 8.348, 8.761], [-2.058, 8.299, 8.842], [-2.119, 4.241, 8.879], [-6.345, 4.112, 8.896], [2.123, 8.358, 8.923], [0.068, 4.437, 10.194], [-4.172, 8.289, 10.26], [-4.229, 3.956, 10.342], [0.026, 8.362, 10.389], [-4.191, 12.479, 10.53], [-4.925, 6.053, 11.73], [-0.281, 2.463, 11.72], [0.817, 6.192, 11.906], [-4.043, 10.254, 11.966], [-4.338, 2.258, 12.439], [-2.138, 6.132, 12.635], [-0.481, 8.075, 13.302], [-3.887, 7.915, 13.319], [-6.788, 6.019, 13.345], [-1.908, 1.592, 13.377], [2.452, 6.577, 13.816], [-0.419, 4.628, 13.835], [-3.888, 4.516, 13.896], [-2.419, 10.805, 13.959], [-6.269, 8.16, 14.731], [-0.137, 0.203, 14.756], [-2.258, 6.49, 14.881], [0.003, 10.206, 14.91], [-2.129, 3.141, 15.471], [-6.123, 4.62, 15.498], [0.156, 6.708, 15.495], [-4.248, 9.378, 15.511], [0.351, 2.419, 16.291], [-4.571, 6.683, 16.292], [1.736, 8.758, 16.316], [-1.748, 8.685, 16.303], [-1.668, 5.207, 17.079], [-3.754, 11.485, 17.076], [-4.484, 3.233, 17.114], [1.78, 5.303, 17.077], [-4.074, 8.806, 17.891], [-1.988, 2.54, 17.888], [-0.078, 7.254, 17.88], [-6.358, 5.179, 17.891], [0.053, 3.813, 18.583], [-2.039, 10.082, 18.595], [-3.947, 5.391, 18.589], [2.321, 7.448, 18.588], [0.452, 9.406, 19.408], [-5.809, 7.335, 19.388], [-2.349, 7.399, 19.407], [-0.273, 1.136, 19.401], [0.502, 5.951, 20.164], [-5.755, 3.876, 20.158], [-2.297, 3.946, 20.16], [-4.385, 10.192, 20.174], [-1.901, 9.538, 20.981], [0.199, 3.272, 20.98], [2.103, 7.962, 20.966], [-4.166, 5.904, 20.976], [2.231, 4.543, 21.669], [-4.043, 2.473, 21.673], [-1.77, 6.095, 21.681], [-3.852, 12.35, 21.676], [-1.542, 1.769, 22.444], [-3.628, 8.051, 22.493], [-0.169, 8.141, 22.469], [-6.427, 6.038, 22.508]]}}], "notes_on_the_results": {"notes": ["in cell 1 the two interfaces together are rich in the semiconductor's anions, as the search could choose among a face's endings and add atoms; a real contact with fewer to draw on could have another barrier", "the search could add or remove atoms at the chemical potentials given, as if from a reservoir, and the interface energy includes what that gained; had the two crystals been their only source, with pure elements left over, the same cells would give 1.29 J/m², or less if those elements reacted in turn"]}, "run_times": ["structure search with the learned potential PET-MAD, 2 runs (158 to 195 atoms): 730 to 841 s each on 16 vCPUs (AMD EPYC, Intel Xeon).", "r²SCAN relaxation in our DFT code (158 atoms): 286 s on 16 vCPUs (AMD EPYC).", "r²SCAN single point in our DFT code (158 atoms): 4,893 s on 16 vCPUs (Intel Xeon)."]}